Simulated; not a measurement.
{"formula": "Ca2IrCu2", "space_group": "C2/c", "property": "relaxed structure and formation energy", "method": {"name": "r²SCAN", "program": "our DFT code", "known_error": "On alloys and other crystals with few anions or none in our tests, it missed measured formation enthalpies by 0.05 eV per atom and volumes by 1.5% on average. Its competing phases and elements may have used any of our builds. Put on one zero, their energies agreed within 0.13 meV per atom in nine of ten, but about one magnetic run in fifty ended in another state."}, "notes": ["A learned potential took the relaxation's first steps, and DFT finished it. No distortion of lower symmetry was looked for, except any that an order of spins or orbitals brings, so the crystal may be unstable against one.", "The values with spin–orbit coupling rest on a further run, with no atom moved. All the others leave it out. In our tests on six compounds, our DFT code and VASP differed by 0.01 eV per atom on average in the coupling's effect on the formation energy.", "The hull is built from a list of measured and predicted phases of these elements, in the same method. Most of those were relaxed by a learned potential and then loosely by DFT, which in a few left the potential's cell as it was.", "In our tests the cohesive energies of 22 transition metals missed by 0.4 eV per atom on average, and a compound carries its elements' errors in proportion.", "The states at the Fermi level are averaged over about 0.1 eV.", "The formation energy is relative to fcc Ca, fcc Ir and fcc Cu.", "Our list of phases has no other structure of this formula, so none was compared."], "values": {"formation_energy_eV_per_atom": -0.224, "energy_above_hull_meV_per_atom": 66, "cohesive_energy_eV_per_atom": 4.04, "band_gap_eV": 0.0, "states_at_fermi_level_per_eV_per_atom": 0.39, "unenhanced_sommerfeld_coefficient_mJ_per_K2_per_mol_of_atoms": 0.92, "density_g_per_cm3": 6.88, "volume_Å3_per_atom": 19.28, "magnetic_order": "none", "formation_energy_with_spin_orbit_eV_per_atom": -0.214, "band_gap_with_spin_orbit_eV": 0.0, "states_at_fermi_level_with_spin_orbit_per_eV_per_atom": 0.42, "dimensions_of_bonding": 3, "is_polar": false, "nearest_neighbours_Å": {"Ir–Cu": 2.52, "Ca–Cu": 2.88}, "neighbours": {"Ca": "6 Cu at 2.88 to 3.18 Å, 4 Ir at 3.02 to 3.58 Å and 5 Ca at 3.37 to 3.65 Å", "Ir": "4 Cu (2 at 2.52 and 2 at 2.55 Å) and 8 Ca at 3.02 to 3.58 Å [distorted icosahedron]", "Cu": "2 Ir at 2.52 and 2.55 Å, 2 Cu at 2.58 and 2.62 Å and 6 Ca at 2.88 to 3.18 Å"}, "lowest_mixture_of_other_formulas": [{"formula": "Ca2IrCu3", "space_group": "R-3m", "share_of_atoms": 0.72, "formation_energy_eV_per_atom": -0.268, "structure_is_from": "Alexandria"}, {"formula": "Ca3Ir", "space_group": "Pnma", "share_of_atoms": 0.16, "formation_energy_eV_per_atom": -0.327, "structure_is_from": "Alexandria"}, {"formula": "CaIrCu", "space_group": "Imma", "share_of_atoms": 0.12, "formation_energy_eV_per_atom": -0.371, "structure_is_from": "Alexandria"}], "energy_above_that_mixture_meV_per_atom": 66}, "structure": {"cell": {"a": 8.879, "b": 5.412, "c": 8.205, "beta": 102.08}, "sites": [["Ca", "8f", 0.1524, 0.1257, 0.1572], ["Ir", "4e", 0, 0.6312, 0.25], ["Cu", "8f", 0.1264, 0.3747, 0.5019]], "relaxed_in": "r²SCAN", "before_relaxation": {"source": "a calculated one from the Alexandria database", "space_group": "C2/c", "cell": {"a": 9.024, "b": 5.445, "c": 8.24, "beta": 102.14}, "sites": [["Ca", "8f", 0.152, 0.1272, 0.1571], ["Ir", "4e", 0, 0.6364, 0.25], ["Cu", "8f", 0.1269, 0.3743, 0.5011]]}}, "notes_on_the_results": {"notes": ["No lower state came from starting with parallel or opposed spins."]}, "run_times": {"relaxation_and_ground_state": ["The learned potential PET-MAD, first guess at the structure, which DFT may not use (10 atoms): 12 s on 4 vCPUs (AMD EPYC).", "Our DFT code, r²SCAN single point, 3 runs (10 atoms): from 17 s (63 k-points, spin-polarised) to 28 s (240 k-points, light settings) on 4 vCPUs (Intel Xeon), summing to 72 s.", "Our DFT code, r²SCAN single point, 9 runs: from 9 s (10 atoms, 192 k-points, spin-polarised, light settings) to 56 s (20 atoms, 120 k-points, spin-polarised, light settings) on 16 vCPUs, summing to 3.6 min.", "Our DFT code, r²SCAN relaxation (10 atoms, 196 k-points, 7 steps): 10 s on 16 vCPUs (AMD EPYC).", "Our DFT code, r²SCAN single point with band energies (10 atoms, 256 k-points, bands at 320 k-points): 20 s on 16 vCPUs (Intel Xeon).", "Our DFT code, r²SCAN single point with density of states (10 atoms, 108 k-points, 864-point k-mesh for the density of states): 8 s on 16 vCPUs (AMD EPYC).", "Our DFT code, r²SCAN+SOC single point with density of states (10 atoms, 108 k-points, 864-point k-mesh for the density of states): 34 s on 16 vCPUs (AMD EPYC).", "Together these used 82 vCPU-minutes."]}}